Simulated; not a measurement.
{"formula": "SrCaMnF6", "space_group": "P312", "property": "magnetic ordering temperature, exchange couplings and magnons", "method": {"name": "r²SCAN+U (U = 1.7 eV on Mn) fit to collinear orders' energies, with a classical Monte Carlo", "program": "The DFT code and UppASD 6.0.2", "known_error": "On oxides and fluorides with a U it was mostly too low, and came within a quarter of the measured ordering temperature for 7 of 9 in our first test but only 1 of 11 in a second, where it gave 0.1 to 2 times the measured one, and it was far too high for a ferromagnetic iodide."}, "notes": ["These values belong to the calculated collinear order, which may well not be the real one, and another order would have others.", "The couplings are from the energies of collinear orders, with the relaxed crystal held. 14 runs were made, in cells of up to 36 atoms. The k-meshes have 16 to 48 points.", "The model leaves out anisotropy, which can hold a collinear order against a small gain.", "The Curie–Weiss temperature is much rougher than an ordering temperature, and can have the wrong sign where couplings compete.", "A coupling's neighbours are the number of such pairs that an atom of its first site has, on average.", "With the same couplings, quantum spins S would have mean-field and Curie–Weiss temperatures (S + 1)/S times as large as these classical ones.", "With a U the couplings and magnons may still be too strong. Classical spins order too low, which can hide that in the temperature.", "The remaining notes are on the crystal's structure and ground state.", "In our tests on five chlorides and bromides, the gap in r²SCAN with a U was up to 1.5 eV too narrow. We have tested no fluoride, whose gap may be several eV too narrow.", "r²SCAN+U can choose the wrong magnetic order, or give one to a crystal that really has none."], "caution": "Some of these results are doubtful; see the notes after them.", "values": {"curie_temperature_K": null, "mean_field_temperature_K": null, "curie_weiss_temperature_K": -0.05, "model_keeps_the_order": false, "magnon_bandwidth_meV": null, "mean_spins_with_what_they_induce_μB": {"Mn": 5.0}, "chief_couplings": [{"pair": "Mn–Mn", "distance_Å": 4.77, "neighbours": 2, "J_meV": -0.01}, {"pair": "Mn–Mn", "distance_Å": 5.82, "neighbours": 6, "J_meV": 0.01}, {"pair": "Mn–Mn", "distance_Å": 7.53, "neighbours": 12, "J_meV": -0.01}]}, "structure": {"cell": {"a": 5.825, "c": 4.772}, "sites": [["Sr", "1a", 0, 0, 0], ["Ca", "1d", "1/3", "2/3", 0.5], ["Mn", "1e", "2/3", "1/3", 0], ["F", "6l", 0.3672, 0.0116, 0.7609]], "relaxed_in": "r²SCAN+U (U = 1.7 eV on Mn)", "starting_structure": "a calculated one from the Alexandria database"}, "ground_state": {"method": "r²SCAN+U", "program": "dft", "energy_above_hull_meV_per_atom": 119, "magnetic_order": "ferromagnetic", "kind_of_order_is_decided_in_this_method": false}, "notes_on_the_results": {"notes": ["They are fitted to E = −Σ J e·e over pairs of unit vectors, so a positive J favours parallel spins. There are 4 couplings, out to 7.5 Å, which take in those of longer bonds. The fit misses the energies by 0.00 meV per spin, where those energies span 0.11 meV per spin. One of the orders lies 0.10 meV per spin below the calculated order.", "All of one atom's couplings add up to: Mn −0.01 meV.", "Cooled in UppASD, the model ends in another collinear order, 0.10 meV per spin below this order. In that state the Mn–Mn pairs at 4.77 Å that are parallel in this order have a mean cosine of −1.00, and the Mn–Mn pairs at 7.53 Å that are parallel in this order have a mean cosine of −1.00.", "In a classical Monte Carlo (UppASD) the cooled state orders at 0.58 K, against 0.69 K in mean field. Since that state isn't the collinear order that was calculated, neither of its temperatures is given as a value.", "The remaining notes are on the crystal's structure and ground state.", "The magnetic order is undecided, since the lowest states are too close to rank with confidence.", "The gap depends on the order: in r²SCAN+U and on the same k-points, another state, with opposed spins and no net moment, has a gap that is 0.24 eV wider."]}, "run_times": {"this_property": ["r²SCAN+U single point, 6 runs (18 atoms, spin-polarised): from 19 s (48 k-points) to 27 s (36 k-points) on 4 vCPUs (AMD EPYC), summing to 2.3 min.", "r²SCAN+U single point, 8 runs (36 atoms, spin-polarised): from 13 s (16 k-points) to 16 s (18 k-points) on 16 vCPUs (AMD EPYC), summing to 1.9 min.", "UppASD, classical Heisenberg Monte Carlo temperature scan with the model's ground state (1 spin and 10 couplings per cell, supercells of some thousands of spins): 25 s on 16 vCPUs (AMD EPYC).", "Together these used 47 vCPU-minutes."]}}